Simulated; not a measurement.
{"formula": "La5Sn3C", "space_group": "P6_3/mcm", "property": "surface energy and work function", "of": {"face": "(1 0 -1 0)", "termination": "Sn, with La at 0.67 Å beneath it as cut"}, "method": {"name": "r²SCAN on a slab", "program": "dft", "known_error": "In our r²SCAN tests on four faces of Fe and Ni, work functions were 0.25 to 1.0 eV too low, and Fe's mean surface energy matched measurement; other magnets' are untested."}, "notes": ["Those differ slightly, which adds to the error of any difference between the runs, and can by itself fail a check.", "The slab was started in the crystal's magnetic order, and no other was tried at the face.", "The surface stress is rough: in our test on one face of a metal, it went from 0.8 to 1.9 N/m with the mesh and the thickness.", "The cut breaks 17.9 La–Sn (3.36 to 3.55 Å) bonds per nm², for the two new faces together.", "The slab is bare and stoichiometric. A learned potential (PET-OMat) chose its cut and starting positions, from which r²SCAN relaxed it, with its middle held. A reconstruction may have been missed, and no other thickness was tried.", "The values leave out spin–orbit coupling."], "caution": "The crystal's structure or ground state is in some doubt; see the notes after the results.", "values": {"surface_energy_J_per_m2": 0.93, "work_function_eV": 4.25, "tensile_surface_stress_averaged_over_directions_N_per_m": 0.1, "outer_atoms_move_out_from_slab_middle_A": {"Sn": -0.21}}, "structure": {"cell": {"a": 9.503, "c": 7.036}, "sites": [["La", "4d", "1/3", "2/3", 0], ["La", "6g", 0.2126, 0, 0.25], ["Sn", "6g", 0.5858, 0, 0.25], ["C", "2b", 0, 0, 0]], "relaxed_in": "r²SCAN", "starting_structure": "a calculated one from the Materials Project", "slab": {"atoms": 36, "thickness_A": 16.5, "surface_cell": {"a": 7.04, "b": 9.5, "gamma": 90.0}}}, "ground_state": {"method": "r²SCAN", "program": "dft", "energy_above_hull_meV_per_atom": 47, "magnetic_order": "ferromagnetic"}, "notes_on_the_results": {"notes": ["The remaining notes are on the crystal's structure and ground state.", "DFT often gives a metal weak moments that the real one lacks, so this one's may not be real."]}, "run_times": {"this_property": ["The learned potential PET-OMat, first guess at the structure, which DFT may not use (18 atoms): 7 s on 4 vCPUs (AMD EPYC).", "The learned potential PET-OMat, screening and relaxations of candidate slabs, 3 runs (at most 96 atoms): from 73 s (1 face) to 5.4 min (12 faces) on 16 vCPUs, summing to 8.6 min.", "r²SCAN relaxation in a fixed cell, 4 runs (72 atoms, 12 k-points, spin-polarised, cell with vacuum): from 5.2 min (6 steps) to 7.9 min (7 steps) on 32 vCPUs, summing to 27 min.", "r²SCAN relaxation in a fixed cell, 2 runs (36 atoms, spin-polarised, cell with vacuum): 3.4 min (24 k-points, 5 steps) and 7.3 min (16 k-points, 17 steps) on 16 vCPUs (AMD EPYC).", "r²SCAN single point, 11 runs: from 77 s (18 atoms, 360 k-points, spin-polarised) to 5.2 min (36 atoms, 240 k-points, spin-polarised) on 16 vCPUs, summing to 35 min.", "r²SCAN single point, 2 runs (18 atoms, 460 k-points): 9 s and 24 s (spin-polarised) on one H100 GPU.", "r²SCAN single point (18 atoms, 460 k-points, spin-polarised): 16 min on 16 vCPUs (AMD EPYC).", "Together these used 33 vCPU-hours and 33 s of an H100.", "These runs were for 4 cuts of its faces together."]}}